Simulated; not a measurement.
{"formula": "CaCd2", "space_group": "P6_3/mmc", "property": "Bader charges", "method": {"name": "r²SCAN, with Bader's analysis of the density", "program": "our DFT code", "known_error": "In our tests on over 100 crystals, our DFT code's and VASP's mean charges of an element differed by 0.01 e in the median, and by about 0.3 e at most, in perchlorates, where our DFT code's match a calculation with all the electrons."}, "notes": ["Sites are numbered by element in the order of the structure's list, and are given only where an element's atoms differ by 0.05 e or more.", "A Bader charge is not an oxidation state: in a salt it's usually smaller, and in an alloy it also counts how the atoms share the space.", "Our own script averages the atoms' charges, and gives any maximum of the density on a bond between two like atoms of a non-metal or metalloid to those atoms.", "Electrons between the atoms, as in an electride, count as an atom's unless the density has a maximum there."], "structure": {"cell": {"a": 5.991, "c": 9.611}, "sites": [["Ca", "4f", "1/3", "2/3", 0.0601], ["Cd", "2a", 0, 0, 0], ["Cd", "6h", 0.83, 0.66, 0.25]], "relaxed_in": "r²SCAN", "starting_structure": "a calculated one from the Materials Project"}, "values": {"mean_charges_e": {"Ca": 1.33, "Cd": -0.66}, "charges_of_unlike_sites_e": {"Cd1": -0.72, "Cd2": -0.65}, "mean_basin_volumes_Å3": {"Ca": 16.2, "Cd": 29.2}}, "ground_state": {"method": "r²SCAN", "program": "our DFT code", "energy_above_hull_meV_per_atom": 0, "magnetic_order": "none"}, "run_times": {"this_property": ["Our DFT code, r²SCAN single point with Bader charges (12 atoms, 384 k-points): 32 s on 4 vCPUs (AMD EPYC)."]}}